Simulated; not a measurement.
{"formula": "Ce2CoRu3", "space_group": "R-3m", "property": "optical response and colour of a metal", "method": {"name": "r²SCAN", "program": "dft", "known_error": "In our tests on 21 metals, its reflectance near 633 nm missed the measured one by 4 percentage points in the median, but by 19 to 28 in copper, TiN and AuAl₂, and in an earlier test by 38 in VN."}, "notes": ["The spectrum is that of independent particles, without local fields or spin–orbit coupling. The free electrons' damping isn't calculated, but taken as 0.1 eV. The transitions between bands are smeared by 0.1 eV, and their lifetimes, which would smooth peaks and dips, are left out.", "A reflectance is a flat surface's at normal incidence, and the colour is that of its mirror reflection in daylight. They and ε are means over polarisations. The film is free-standing and has that mean ε, and the sunlight is AM1.5G. The sphere is far smaller than the wavelength, and a value for a range is a mean over photon energy.", "These are the figures of the magnetic order that is given, and can change much with that order. The plasma energy and colour can be far off if the moments are false. Correlation, which makes the electrons of a narrow f band heavier, is left out, so the real plasma energies are probably lower. r²SCAN misplaces the f levels of Ce, so the transitions from or to them are unreliable.", "The lowest plasmon is taken as the first energy at which ε₁ rises through zero with an ε₂ under 2, or under 5 if that zero is sharp. The strongest peak of energy loss can lie far higher. Over 8 eV ε₁ often grazes zero, so the plasmon can be many eV wide, and another zero could have counted. Its energy hasn't been tested against measurement.", "The remaining notes are on the crystal's structure and ground state.", "r²SCAN leaves the 4f electron of trivalent Ce at the Fermi level, which can make an insulator a metal. A partly filled 4f shell has several states in r²SCAN, and a calculation can end in one that is up to 0.1 eV per atom above the lowest. r²SCAN puts the magnetic metals Cr, Fe and Co too low in energy beside many of their compounds, so one that has been made can seem unstable, most of all where that element is among its competing phases.", "r²SCAN can give a metal moments that are too large, or that the real one lacks, and can choose the wrong order."], "caution": "The crystal's structure or ground state is in some doubt; see the notes after the results.", "structure": {"cell": {"a": 5.552, "c": 11.602}, "sites": [["Ce", "6c", 0, 0, 0.3681], ["Co", "3a", 0, 0, 0], ["Ru", "9d", 0.5, 0, 0.5]], "relaxed_in": "r²SCAN", "starting_structure": "a calculated one, made by putting other elements into a structure from the Materials Project or the Crystallography Open Database and relaxing it with the learned potential PET-OMat"}, "values": {"unscreened_plasma_energy_of_free_electrons_eV": 3.13, "least_unscreened_plasma_energy_over_polarisations_eV": 3.06, "polarisation_of_plasmon_and_onset": "none, as they are those of the mean ε", "lowest_plasmon_eV": 11.45, "interband_onset_eV": null, "reflectance_percent": {"450 nm": 62, "550 nm": 65, "633 nm": 66, "650 nm": 66}, "permittivity_at_633_nm": {"ε1": -6.7, "ε2": 36}, "interband_ε2": {"0.5 eV": 91, "0.75 eV": 77, "1 eV": 65, "1.25 eV": 60, "1.5 eV": 54, "2 eV": 35, "3 eV": 20, "5 eV": 9.6}, "plasmonic_quality_−ε1/ε2_at_633_nm": 0.19, "colour_CIELAB": {"L*": 84, "a*": -1, "b*": 2, "C*": 2}, "sunlight_absorbed_by_an_opaque_piece_percent": 33, "daylight_through_a_10_nm_film_percent": 12, "width_of_hyperbolic_range_eV": 0.0, "absorption_of_a_small_sphere_in_water_um2_per_um3": {"400 to 700 nm": 10, "700 to 1350 nm": 2.6}, "mean_interband_ε2_from_800_to_2500_nm": 69}, "ground_state": {"method": "r²SCAN", "program": "dft", "energy_above_hull_meV_per_atom": 78, "magnetic_order": "ferromagnetic", "kind_of_order_is_decided_in_this_method": false}, "notes_on_the_results": {"notes": ["The free electrons' plasma energy is 3.13 eV (3.1 across c and 3.2 along c). The mean ε₁ first rises through zero at 0.40 eV, but with an ε₂ of 113 that is too damped to count as a plasmon. The lowest zero that is sharp, or has little loss, is the plasmon at 11.45 eV.", "The mean ε₂ of the transitions between bands is already over 1 at 0.3 eV, the lowest energy that is looked at, so no onset is given. A clear window, in which it stays under 1 just above the plasmon, is looked for only where the plasmon lies under 5 eV.", "The absorption of a small sphere of it in water has no strong, clear peak between 0.5 and 5 eV, but rises to 52 μm² per μm³ by 5 eV. The sphere's plasmon needs ε₁ near −3.5 and a small ε₂.", "From 1.30 eV to 1.48 eV, ε₁ is negative for one polarisation and positive for another, and that is the widest of several such stretches. But to count as hyperbolic it has to be larger in size than ε₂ in both, and no such range is 0.05 eV wide. Within that stretch it comes nearest at 1.44 eV, where ε is −2.5 + 50i across c and 3.8 + 68i along c.", "The remaining notes are on the crystal's structure and ground state.", "The magnetic order is undecided, since the lowest states are too close to rank with confidence."]}, "run_times": {"this_property": ["r²SCAN single point with independent-particle optics (6 atoms, 10×10×10 k-mesh, 76 empty bands, k·p interpolation between the k-points, spin-polarised): 20 min on 4 vCPUs (Intel Xeon)."]}}